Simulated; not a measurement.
{"formula": "C15H15NSe2", "space_group": "P-1", "property": "point defect", "of": {"defect": "C vacancy", "site": ["C", "2i", 0.1851, 0.4888, 0.3989]}, "method": {"name": "r²SCAN+rVV10 supercell at one k-point, searched from several starting structures in PBEsol, corrected for its size, and set against HSE06's band edges", "program": "VASP 6.6.1, with our DFT code for the band edges and the permittivity, and pydefect 0.10.1 for the correction"}, "notes": ["The remaining notes are on the crystal's structure and ground state.", "In a crystal of molecules, the gap in r²SCAN+rVV10 was typically 35 to 45% narrower than by G₀W₀ in our tests."], "caution": "Some of these results are doubtful; see the notes after them.", "values": {"host_band_gap_eV": 3.8, "stable_charges": [2, 0], "transition_levels": [{"charges": "+2/0", "above_valence_band_eV": 0.37, "below_conduction_band_eV": 3.42}], "formation_energy_with_fermi_level_at_valence_band_top_eV": {"+2": -0.66, "+1": 0.48, "0": 0.08}, "formation_energy_with_fermi_level_in_mid_gap_eV": 0.08, "growth_for_these_energies": {"chemical_potentials_from_elements_at_0_K_eV": {"C": 0.0}, "in_equilibrium_with": ["the phases into which the crystal would decompose, in its place", "elemental C", "solid CH₄ from the Materials Project", "solid NH₃ from the Materials Project"]}}, "structure": {"cell": {"a": 8.255, "b": 8.909, "c": 9.431, "alpha": 100.81, "beta": 90.06, "gamma": 107.46}, "sites": [["C", "2i", 0.0309, 0.3075, 0.1074], ["C", "2i", 0.037, 0.25, 0.683], ["C", "2i", 0.1251, 0.7986, 0.4089], ["C", "2i", 0.1217, 0.14, 0.6998], ["C", "2i", 0.16, 0.2612, 0.1856], ["C", "2i", 0.1851, 0.4888, 0.3989], ["C", "2i", 0.2065, 0.1264, 0.1227], ["C", "2i", 0.2355, 0.349, 0.3225], ["C", "2i", 0.2478, 0.4597, 0.8199], ["C", "2i", 0.2799, 0.1973, 0.7749], ["C", "2i", 0.3037, 0.6325, 0.8963], ["C", "2i", 0.3242, 0.0767, 0.1917], ["C", "2i", 0.3453, 0.3595, 0.835], ["C", "2i", 0.3536, 0.2973, 0.3908], ["C", "2i", 0.398, 0.1625, 0.327], ["H", "2i", 0.0192, 0.2553, -0.0078], ["H", "2i", 0.05, 0.4705, 0.3788], ["H", "2i", 0.0568, 0.4372, 0.125], ["H", "2i", 0.0652, 0.0135, 0.6542], ["H", "2i", 0.1007, 0.7665, 0.5151], ["H", "2i", 0.1502, 0.0595, 0.0168], ["H", "2i", 0.1884, 0.9273, 0.4253], ["H", "2i", 0.2186, 0.5144, 0.5146], ["H", "2i", 0.2734, 0.6415, 1.0102], ["H", "2i", 0.3509, 0.1156, 0.7876], ["H", "2i", 0.3574, 0.9716, 0.1389], ["H", "2i", 0.4093, 0.3623, 0.4975], ["H", "2i", 0.4408, 0.6867, 0.8935], ["H", "2i", 0.469, 0.4074, 0.8931], ["H", "2i", 0.4893, 0.1259, 0.3842], ["N", "2i", 0.0992, 0.4052, 0.7436], ["Se", "2i", 0.1986, 0.7715, 0.8175], ["Se", "2i", 0.2927, 0.6931, 0.331]], "relaxed_in": "r²SCAN+rVV10", "starting_structure": "a measured one from the Crystallography Open Database"}, "ground_state": {"method": "r²SCAN+rVV10", "program": "our DFT code", "energy_above_hull_meV_per_atom": 176, "magnetic_order": "none"}, "notes_on_the_results": {"notes": ["Charges from +2 to −2 were calculated, in a supercell of 132 atoms whose images lie 10.2 Å apart. There, at one mean-value k-point, away from Γ, VASP relaxed 18 defect structures with PBEsol, and then, with r²SCAN+rVV10, the best at each charge that the defect held. A relaxation stops, often at its first step in the second functional, once it is predicted to gain under 4 meV more in the first or 8 meV in the second, and that gain is counted. One that runs out of steps may have up to 50 meV left. The size correction (after Kumagai and Oba) uses a static permittivity of 2.8 to 3.9 by axis. Of three sites it is on the one that is lowest at a charge of 0, by 0.44 and 0.86 eV in PBEsol. Its other charges were started only there, and on another site its levels may differ. Of the 15 sites that C has, only three were calculated.", "Aligned by the mean electrostatic potential, HSE06's valence-band top lies 0.46 eV below r²SCAN+rVV10's, and its conduction-band bottom 0.43 eV above r²SCAN+rVV10's, whose gap is 2.92 eV with the supercell's settings. Unless it is said below, a deep level stays put while those edges move, so its depth changes by that edge's shift.", "The level (+2/0) takes more than one electron at once (negative U), and there the charge +1 lies 0.77 eV higher.", "At a charge of 0, one H atom nearby moves 2.1 Å, into the empty site, and then has 1 Se at 1.47 Å, while one other H atom moves 1.2 Å, and 4 atoms have between them formed 1 C–H bond of 1.10 Å and 1 H–Se bond of 1.47 Å. At a charge of +2, one H atom nearby moves 2.5 Å away from the site, and then has 1 N at 1.03 Å, while 2 other H atoms move 1.5 to 2.4 Å, and 6 atoms have between them formed 2 H–N bonds of 1.03 Å and 1 C–Se bond of 1.95 Å.", "By these energies the crystal can't form from H₂ and N₂ at 1000 K and 1 bar (−0.71 eV for H and −1.03 eV for N), so, of the growths that its competing phases allow, the one that needs the least of those gases is taken, whether or not it is the best. These energies put the crystal 176 meV per atom above its competing phases of other formulas, so it is taken as level with them, which narrows the chemical potentials' range or fixes them.", "With the Fermi level at the valence-band top, the formation energy is 5.59 eV at a charge of −1 and 9.72 eV at −2. By these runs those charges are never stable, and in a larger cell the defect may not keep them.", "With the Fermi level less than 0.33 eV above the valence-band top its energy is below zero, so it would form until it had pushed the Fermi level back. No growth is in equilibrium with so unstable a crystal. Its own atoms' chemical potentials are on average 0.18 eV higher than those that are used, and one element's may be many times that, which would shift the formation energies, but not the levels.", "The size correction reaches 1.8 eV, so the energy at a charge of +2 is less sure. The level (+2/0) lies inside r²SCAN's own valence band, and would leave the gap if it moved with that edge to HSE06's. Only the nearest neighbours are listed, so longer bonds may be left out. HSE06 often makes so wide a gap too narrow, by a few tenths of an eV or, in the widest, by over 2 eV, so levels may lie further from one edge or both than is given, and one just inside the true gap may be missed. The edges' error also passes into the formation energies of charged states, and of those with a shallow or localised carrier."], "on_the_method": {"known_error": "This sort of defect wasn't checked systematically, but donors' levels deeper than 0.1 eV were 0.4 eV from measured ones on average, and anion vacancies' 0.6 eV; formation energies were 0.5 eV off for Schottky and Frenkel pairs, nearly all in halides, and a like calculation of neutral oxygen vacancies was 0.8 eV off."}}, "run_times": {"this_property": ["Our DFT code, r²SCAN single point, 2 runs (66 atoms): 17 s (18 k-points) and 37 s (64 k-points) on 16 vCPUs (Intel Xeon).", "Our DFT code, r²SCAN single point with band energies, 3 runs (66 atoms): from 22 s (18 k-points, bands at 31 k-points) to 30 s (36 k-points, bands at 4 k-points) on 16 vCPUs, summing to 77 s.", "Our DFT code, HSE06 single point with band energies (66 atoms, 18 k-points, bands at 5 k-points): 11 min on 32 vCPUs (Intel Xeon).", "Our DFT code, r²SCAN DFPT Γ-point phonons, permittivity and Born charges with their ground state (66 atoms, 18 k-points, further k-points of its own for the field's response): 5.4 min on 16 vCPUs (Intel Xeon).", "pydefect, finite-size charge corrections, 19 runs: 2 to 4 s each on 4 vCPUs, summing to 51 s.", "Its runs, timed or not, include those on the perfect crystal, and any on an element, but not those behind its hull of competing phases."]}}